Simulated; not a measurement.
{"formula": "SrBePF", "space_group": "P4/nmm", "property": "spin–orbit splittings at the band edges", "method": {"name": "r²SCAN with spin–orbit coupling", "program": "dft", "known_error": "In our tests on 11 semiconductors with no atom heavier than tellurium, r²SCAN's split-off energies were typically 5% under the measured ones (in Carrier and Wei, arXiv:cond-mat/0403409), while its gaps are usually too narrow, and its spin splittings have had only one test against measurement (Sakano et al., arXiv:1205.3005)."}, "notes": ["The bands, and so the gap, were made self-consistent with spin–orbit coupling, with no atom moved.", "The crystal has an inversion, which with time reversal keeps every level twofold, so no band's spins are split.", "The remaining notes are on the crystal's structure and ground state.", "The gap in r²SCAN is typically 20 to 30% too narrow, by our tests."], "values": {"r²SCAN_gap_without_the_coupling_eV": 1.7, "r²SCAN_gap_with_the_coupling_eV": 1.67, "valence_top_at": "Γ", "conduction_bottom_at": "Γ", "valence_spin_splitting_meV": 0, "valence_spin_splitting_coefficient_α_eV_Å": 0, "conduction_spin_splitting_meV": 0, "conduction_spin_splitting_coefficient_α_eV_Å": 0}, "structure": {"origin_choice": 2, "cell": {"a": 3.83, "c": 8.908}, "sites": [["Sr", "2c", 0.25, 0.25, 0.3311], ["Be", "2a", 0.75, 0.25, 0], ["P", "2c", 0.25, 0.25, 0.8624], ["F", "2b", 0.75, 0.25, 0.5]], "relaxed_in": "r²SCAN", "starting_structure": "a calculated one, made by putting other elements into a structure from the Materials Project or the Crystallography Open Database and relaxing it with the learned potential PET-OMat"}, "ground_state": {"method": "r²SCAN", "program": "dft", "energy_above_hull_meV_per_atom": 0, "magnetic_order": "none"}, "notes_on_the_results": {"notes": ["Without the coupling, neither edge is a threefold level that lies clear of the other bands, so no split-off energy is given."]}, "run_times": {"this_property": ["r²SCAN+SOC single point with band energies (8 atoms, 72 k-points, with a search for the band edges over many further k-points): 5 s on 16 vCPUs (AMD EPYC)."]}}